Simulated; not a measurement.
{"formula": "TiNi12Si3", "space_group": "P4/mmm", "property": "optical response and colour of a metal", "method": {"name": "r²SCAN", "program": "dft", "known_error": "In our tests on 21 metals, its reflectance near 633 nm missed the measured one by 4 percentage points in the median, but by 19 to 28 in copper, TiN and AuAl₂, and in an earlier test by 38 in VN."}, "notes": ["The spectrum is that of independent particles, without local fields or spin–orbit coupling. The free electrons' damping isn't calculated, but taken as 0.1 eV. The transitions between bands are smeared by 0.1 eV, and their lifetimes, which would smooth peaks and dips, are left out.", "A reflectance is a flat surface's at normal incidence, and the colour is that of its mirror reflection in daylight. They and ε are means over polarisations. The film is free-standing and has that mean ε, and the sunlight is AM1.5G. The sphere is far smaller than the wavelength, and a value for a range is a mean over photon energy.", "The lowest plasmon is taken as the first energy at which ε₁ rises through zero with an ε₂ under 2, or under 5 if that zero is sharp. The strongest peak of energy loss can lie far higher. Over 8 eV ε₁ often grazes zero, so the plasmon can be many eV wide, and another zero could have counted. Its energy hasn't been tested against measurement."], "values": {"unscreened_plasma_energy_of_free_electrons_eV": 1.88, "least_unscreened_plasma_energy_over_polarisations_eV": 1.58, "polarisation_of_plasmon_and_onset": "across c", "lowest_plasmon_eV": 19.36, "interband_onset_eV": null, "reflectance_percent": {"450 nm": 59, "550 nm": 64, "633 nm": 68, "650 nm": 68}, "permittivity_at_633_nm": {"ε1": -11, "ε2": 35}, "interband_ε2": {"0.5 eV": 34, "0.75 eV": 53, "1 eV": 54, "1.25 eV": 58, "1.5 eV": 58, "2 eV": 32, "3 eV": 14, "5 eV": 8.4}, "plasmonic_quality_−ε1/ε2_at_633_nm": 0.33, "colour_CIELAB": {"L*": 84, "a*": 1, "b*": 5, "C*": 5}, "sunlight_absorbed_by_an_opaque_piece_percent": 36, "daylight_through_a_10_nm_film_percent": 17, "width_of_hyperbolic_range_eV": 0.0, "absorption_of_a_small_sphere_in_water_um2_per_um3": {"400 to 700 nm": 13, "700 to 1350 nm": 2.4}, "mean_interband_ε2_from_800_to_2500_nm": 53}, "structure": {"cell": {"a": 3.499, "c": 13.908}, "sites": [["Ti", "1a", 0, 0, 0], ["Ni", "1c", 0.5, 0.5, 0], ["Ni", "1d", 0.5, 0.5, 0.5], ["Ni", "2h", 0.5, 0.5, 0.2541], ["Ni", "4i", 0, 0.5, 0.1309], ["Ni", "4i", 0, 0.5, 0.3766], ["Si", "1b", 0, 0, 0.5], ["Si", "2g", 0, 0, 0.2534]], "relaxed_in": "r²SCAN", "starting_structure": "a guess, made by putting other elements into another crystal's structure, and relaxing or resizing it with learned potentials"}, "ground_state": {"method": "r²SCAN", "program": "dft", "energy_above_hull_meV_per_atom": 5, "magnetic_order": "none"}, "notes_on_the_results": {"notes": ["The free electrons' plasma energy is 1.88 eV (2.0 across c and 1.6 along c). The plasmon is given for light polarised across c, where the crystal conducts best. That polarisation's ε₁ first rises through zero at 0.22 eV, but with an ε₂ of 56 that is too damped to count as a plasmon. The lowest zero that is sharp, or has little loss, is the plasmon at 19.36 eV.", "Up to 8 eV, the mean ε₂ of the transitions between bands has a local peak of 61 at 1.4 eV. For light polarised across c, the ε₂ of the transitions between bands is already over 1 at 0.3 eV, the lowest energy that is looked at, so no onset is given. A clear window, in which it stays under 1 just above the plasmon, is looked for only where the plasmon lies under 5 eV.", "The absorption of a small sphere of it in water has no strong, clear peak between 0.5 and 5 eV, but rises to 56 μm² per μm³ by 5 eV. The sphere's plasmon needs ε₁ near −3.5 and a small ε₂.", "From 5.92 eV to 6.04 eV, ε₁ is negative for one polarisation and positive for another. But to count as hyperbolic it has to be larger in size than ε₂ in both, and no such range is 0.05 eV wide. Within that stretch it comes nearest at 6.00 eV, where ε is 0.25 + 7.1i across c and −1.4 + 6.5i along c."]}, "run_times": {"this_property": ["r²SCAN single point with independent-particle optics (16 atoms, 324 k-points, 162-point k-mesh for the optics, 245 bands, k·p interpolation between the k-points): 3.1 min on 4 vCPUs (Intel Xeon)."]}}